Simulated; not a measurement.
{"formula": "Ba4BiSbO", "space_group": "I4mm", "property": "orbital make-up of the electronic states", "method": {"name": "r²SCAN+rVV10, with Löwdin's projections of the states", "program": "our DFT code", "known_error": "In our tests on 61 crystals, our DFT code and VASP agreed within 0.05 eV on a centre and 1 point on a share nine times in ten, but another choice of orbitals often changes a share by 10 to 60% of itself, and typically moves a centre by 0.1 eV, or by 0.3 for an early metal's d and 0.7 for a metal's p."}, "notes": ["Our DFT code projects the states on free atoms' orbitals, made orthogonal by Löwdin's method, and our own script averages over energy, so counts and shares are approximate.", "A shell's centre is the mean energy of the middle 80% of its filled states, over all its element's atoms, and its marks are the means around their 10% and 90% points. Its count includes its share of the bonds, so a formally empty shell has one too.", "What a shell has below the lowest energy that is counted, as in the 2s bands of N, O and F, is left out, so its count can be short.", "Energies are from the valence-band top, and states are counted down to −12 eV, or −17 for Ba 5p, Bi 6s and Sb 5s. A shell may have gaps between its marks, so its centre is a mean and needn't be a level. Weight in a distant band can pull a mark far out, and the centre too.", "The shares of the highest filled and the lowest empty state are means over any states that are degenerate with them. Those within 0.3 eV can differ, since a flatter band nearby can outweigh that state.", "The rest of the states lies in shells that aren't named, such as most elements' outer s, or in no orbital, as between the atoms. Most metals' empty p shells aren't projected on, so their neighbours' counts and shares take in part of that weight.", "The empty d shell of Ba is projected on for the shares, and not for the counts.", "The d shell of Ba is wide enough to take in part of the neighbours' states, so its weight in the filled states can be too high.", "These states are calculated without spin–orbit coupling, which would split Ba 5p, Bi 6p and Sb 5p, and could mix or swap the make-up of the band edges.", "The remaining notes are on the crystal's structure and ground state.", "The ground state's two gaps alone don't show whether spin–orbit coupling has inverted the bands.", "Without spin–orbit coupling, the gap in r²SCAN+rVV10 of a compound of Pb, Bi or Po can be far wider than the real one, as it is in PbTe and Bi₂Te₃.", "With spin–orbit coupling a gap in r²SCAN+rVV10 is usually too narrow, unless the bands are inverted, so it needn't be nearer the real one than the gap without."], "caution": "The crystal's structure or ground state is in some doubt; see the notes after the results.", "structure": {"cell": {"a": 5.237, "c": 18.7}, "sites": [["Ba", "2a", 0, 0, 0], ["Ba", "2a", 0, 0, 0.3462], ["Ba", "4b", 0, 0.5, 0.1625], ["Bi", "2a", 0, 0, 0.8028], ["Sb", "2a", 0, 0, 0.5291], ["O", "2a", 0, 0, 0.1426]], "relaxed_in": "r²SCAN+rVV10", "starting_structure": "a calculated one from the Open Quantum Materials Database"}, "values": {"filled_shells": {"Ba 5p": {"electrons_per_atom": 5.9, "centre_eV": -13.45, "lower_mark_eV": -13.9, "upper_mark_eV": -12.8}, "Bi 6s": {"electrons_per_atom": 1.8, "centre_eV": -9.48, "lower_mark_eV": -9.6, "upper_mark_eV": -9.4}, "Bi 6p": {"electrons_per_atom": 4.8, "centre_eV": -0.97, "lower_mark_eV": -1.7, "upper_mark_eV": -0.5}, "Sb 5s": {"electrons_per_atom": 1.8, "centre_eV": -7.86, "lower_mark_eV": -8.0, "upper_mark_eV": -7.8}, "Sb 5p": {"electrons_per_atom": 4.9, "centre_eV": -1.05, "lower_mark_eV": -1.7, "upper_mark_eV": -0.6}, "O 2p": {"electrons_per_atom": 5.3, "centre_eV": -2.91, "lower_mark_eV": -3.5, "upper_mark_eV": -2.3}}, "shares_within_0.3_eV_of_the_valence_band_top_percent": {"Bi 6p": 47, "Sb 5p": 35, "Ba 5d": 13, "the rest": 5}, "shares_within_0.3_eV_of_the_conduction_band_bottom_percent": {"Ba 5d": 89, "Bi 6p": 3, "Sb 5p": 2, "the rest": 5}, "shares_of_the_highest_filled_state_percent": {"Bi 6p": 51, "Sb 5p": 44, "the rest": 5}, "shares_of_the_lowest_empty_state_percent": {"Ba 5d": 96, "the rest": 4}}, "ground_state": {"method": "r²SCAN+rVV10", "program": "our DFT code", "energy_above_hull_meV_per_atom": 0, "magnetic_order": "none"}, "notes_on_the_results": {"notes": ["The highest energy at which Ba 5p holds most of the states is −12.53 eV, and the next band begins 2.90 eV above that.", "The remaining notes are on the crystal's structure and ground state.", "The crystal's relaxation moved far from the starting structure."]}, "run_times": {"this_property": ["Our DFT code, r²SCAN+rVV10 single point with density of states, 2 runs (7 atoms, 6×6×6 k-mesh, 11×11×11 k-mesh for the density of states): 27 to 29 s each on 16 vCPUs (AMD EPYC).", "Of these, the runs added for the analysis of the shells (methods run: r²SCAN+rVV10) used 7.2 vCPU-minutes.", "Of these, the runs added for the analysis of the band edges (methods run: r²SCAN+rVV10) used 7.7 vCPU-minutes.", "A calculation may also rest on runs that weren't added for it."]}}